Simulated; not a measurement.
{"title": "Surface group's replacement, on hydroxylated hexagonal La₂O₃(0001), with 10.0 OH per nm²: tBuOH replaces a surface OH with OtBu, releasing H₂O", "sort": "surface group's replacement", "process": "Steps of this sort occur in a surface's treatment before or during atomic layer deposition. These molecules and this surface are one of many combinations that were calculated for comparison, and need not be a working process.", "equation": "OH* + tBuOH → OtBu* + H₂O", "notation": "A star marks what is bound to the surface.", "surface": "hydroxylated hexagonal La₂O₃(0001), with 10.0 OH per nm²", "molecules": ["tBuOH, tert-butanol", "H₂O, water"], "series": [{"series": "on several surfaces: tBuOH replaces a surface OH with OtBu, releasing H₂O", "what_changes": "the surface", "here": "hydroxylated hexagonal La₂O₃(0001), with 10.0 OH per nm²"}, {"series": "on hydroxylated hexagonal La₂O₃(0001), with 10.0 OH per nm²: HY replaces a surface OH with Y, releasing H₂O", "what_changes": "the molecule HY", "here": "tBuOH"}], "method": {"slab": "The slab was cut from the bulk crystal, with 2 layers of five planes, of which the lowest is held. Water was split on it, at places that were sought with the learned potential PET-MAD and ranked in r²SCAN+rVV10. Its top layer is an oxyhydroxide, with one OH in twelve buried. Its back is bare and relaxed. The cell has r²SCAN+rVV10's own lattice constants. The ending has many forms. This is the lowest that a search found in this cell, and an adsorbate may bring about a lower one. For this record DFT relaxed all but the 45 held atoms of the slab's 108 (La₃₆H₁₂O₆₀), in a periodic cell of 11.79 by 11.79 Å at 120° (1.20 nm²) that is 30 Å high.", "dft": "Plane-wave PAW DFT in our DFT code, with a cutoff of 540 eV (around which the plane waves fade out), the Γ point alone, Gaussian smearing of 0.01 eV and a dipole correction. Each gas is one molecule in a box, at the same cutoff. Structures were converged on r²SCAN+rVV10's own forces, to 0.03 eV/Å unless a doubt says otherwise, by our optimiser, in which a learned potential only chooses the next point. Each energy is then a single point with a search for lower electronic states, magnetic ones included. The values in HSE06-D3(BJ), rev-vdW-DF2, RPBE and ωB97M-V are such single points on r²SCAN+rVV10's structures, and not those methods' own minima or saddles. RPBE has no dispersion term, so can put a state that dispersion binds, as it does a large adsorbed molecule, far too high.", "search": "Paths were searched with the potential PET-MAD (PET-MAD-S 1.6, learned from r²SCAN without spin), with D3(BJ) added. From 4 choices of reacting atoms it relaxed 207 poses with the bonds half made, tried to climb from 32 of them to saddles, and drove the bonds from 20 other starts, and found 30 paths, repeats included. The choices were of these sorts: in place of an OH bonded to two La, with the molecule's hydrogen going straight to the OH; in place of an OH bonded to two La, with the molecule's proton passed on by an OH bonded to three La. A second learned potential made 154 further searches for saddles and relaxed 200 poses of the adsorbed gas. 5 of the lowest paths were then tried in DFT. The record gives one that runs downhill from the gas if there is one, and otherwise the lowest, preferring those without side reactions. A lower path, or another reaction altogether, may exist. Any barrier between the gas and the path's start wasn't searched for in DFT.", "zero_point_terms": "They are harmonic, from the vibrations of 19 atoms at and around the reacting bonds, with all the others held. Each is for r²SCAN+rVV10's own states, and needn't suit a method whose value is between others.", "warnings": "The optimiser's points go through the program's interface for dynamics, which can warn of a trajectory's energy whenever the search jumps to an unrelated structure. A real change of electronic state at a given structure shows against its single point, and is then listed as a doubt."}, "known_errors": ["This sort of step hasn't been checked against measurements. Where 17 of our saddles' energies from the gas were set against experiments, mostly for small molecules on silicon and metals, r²SCAN+rVV10 was off by 0.38 eV on average (70% of their mean size), and too low in 16. On the same structures the error was 0.30 eV (55%) in rev-vdW-DF2, 0.28 eV (51%) in RPBE.", "In 97 random steps of this kind, searched with one potential, a second search with twice the tries found a path more than 0.1 eV lower, or one with no barrier, in 16, where barriers averaged 0.9 eV. Three slower ones hadn't ended, and neither search can find a mechanism that wasn't among its routes.", "On our structures, mostly of non-metals, VASP's single points repeated 133 of r²SCAN+rVV10's barriers to 0.008 eV on average (1% of their mean size), and 159 reaction energies to 0.012 eV (1%). A finer k-mesh moved such values by under 0.01 eV on average (under 1%), and by 0.17 eV at most.", "Energies are electronic ones, extrapolated to no smearing, with no zero-point, thermal or entropy terms and no spin–orbit coupling. They hold for this slab and coverage, and the slab's size wasn't varied for this case."], "doubts": ["Some of these results are doubtful; see the notes after them."], "reacting_bonds": {"site_and_mechanism": "in place of an OH bonded to two La, with the molecule's hydrogen going straight to the OH", "bonds_to_form": ["H123–O101", "La78–O113"], "bonds_to_break": ["O113–H123"], "bonds_free_to_break_or_stay": ["La78–O101", "La80–O101"]}, "outcome": "No saddle was found. The path rose to a shallow minimum 0.10 eV above its start. So as far as it was followed, the step needs only the rise to the products apart. The rest of the way to the gas wasn't calculated.", "values": [{"quantity": "rise with no saddle", "definition": "The energy of the products apart less that of the adsorbed complex. r²SCAN+rVV10 found no saddle on the way. The other methods didn't test for one.", "eV": {"r²SCAN+rVV10": 1.19, "HSE06-D3(BJ)": 1.11, "rev-vdW-DF2": 1.12, "RPBE": 0.89, "ωB97M-V": 1.07}, "agreement": "The slab's 4 methods with dispersion span 0.12 eV, or 10% of r²SCAN+rVV10's value.", "zero_point_term_to_add_eV": {"r²SCAN+rVV10": -0.08}}, {"quantity": "adsorption energy", "definition": "The energy of the adsorbed complex less that of the reactants apart. It's negative where the gas binds, before it reacts. Only places near the reacting sites were searched.", "eV": {"r²SCAN+rVV10": -1.18, "HSE06-D3(BJ)": -1.23, "rev-vdW-DF2": -1.04, "RPBE": -0.17, "ωB97M-V": -1.12}, "agreement": "The slab's 4 methods with dispersion agree on the sign, and span 0.19 eV, or 16% of r²SCAN+rVV10's value. RPBE, without dispersion, has the same sign as r²SCAN+rVV10.", "zero_point_term_to_add_eV": {"r²SCAN+rVV10": 0.02}}, {"quantity": "reaction energy", "definition": "The energy of the products apart less that of the reactants apart. It's negative where the step releases energy. The surface after was relaxed from this path's end, and may not be in its lowest form.", "eV": {"r²SCAN+rVV10": 0.0, "HSE06-D3(BJ)": -0.12, "rev-vdW-DF2": 0.08, "RPBE": 0.71, "ωB97M-V": -0.05}, "agreement": "The slab's 4 methods with dispersion disagree on the sign, and span 0.20 eV.", "zero_point_term_to_add_eV": {"r²SCAN+rVV10": -0.06}}, {"quantity": "reaction energy before anything leaves", "definition": "The energy of the path's end less that of the reactants apart.", "eV": {"r²SCAN+rVV10": -0.7, "HSE06-D3(BJ)": -0.72, "rev-vdW-DF2": -0.61, "RPBE": 0.27, "ωB97M-V": -0.56}, "agreement": "The slab's 4 methods with dispersion agree on the sign, and span 0.16 eV, or 23% of r²SCAN+rVV10's value. RPBE, without dispersion, has the opposite sign to r²SCAN+rVV10.", "zero_point_term_to_add_eV": {"r²SCAN+rVV10": 0.0}}, {"quantity": "desorption energy of what leaves", "definition": "The energy of the products apart less that of the path's end. It includes the surface's relaxation afterwards, and no barrier to it was searched for.", "eV": {"r²SCAN+rVV10": 0.71, "HSE06-D3(BJ)": 0.6, "rev-vdW-DF2": 0.69, "RPBE": 0.44, "ωB97M-V": 0.52}, "agreement": "The slab's 4 methods with dispersion agree on the sign, and span 0.19 eV, or 27% of r²SCAN+rVV10's value. RPBE, without dispersion, has the same sign as r²SCAN+rVV10.", "zero_point_term_to_add_eV": {"r²SCAN+rVV10": -0.06}}], "notes": ["A separate search over sites and conformers found no product of this equation alone that lies more than 0.05 eV below this path's."], "states": {"about": "All of these are r²SCAN+rVV10's, unless a key names another method. An atom's number is its place in the cell, and a bonded neighbour is any atom within about 1.3 times the sum of the covalent radii, which at a saddle can be a mere contact. Energies count from the surface before the step, with any arriving gas far away. Stiff vibrations are the harmonic ones above 1300 cm⁻¹, of the atoms around the reacting bonds alone. A slab's gap and edges are those of the whole thin slab at its k-points, surface states and underside included, so they aren't the material's own. Where a molecule has no bound empty level, its LUMO is a state of its box. The dipole is the whole cell's, and is positive where its positive end is on top.", "in_order": [{"state": "the surface before the step", "is": "a minimum", "lengths_Å": {"La78–O101": 2.5, "La80–O101": 2.48}, "stiff_vibrations_per_cm": [3828], "bonded_neighbours_Å": {"La78": "8 O at 2.44 to 2.71", "La80": "8 O at 2.33 to 2.79", "O101": "H104 0.96, La80 2.48, La78 2.50"}, "bader_charges_e": {"La78": 2.17, "La80": 2.15, "O101": -1.28}, "gap_eV": {"r²SCAN+rVV10": 3.76, "HSE06-D3(BJ)": 4.39}, "band_edges_from_the_vacuum_eV": {"r²SCAN+rVV10": {"highest_filled": -4.61, "lowest_empty": -0.85}, "HSE06-D3(BJ)": {"highest_filled": -5.22, "lowest_empty": -0.83}}, "dipole_e_Å": 0.69}, {"state": "the arriving gas", "is": "a molecule of C₄H₁₀O", "lengths_Å": {"O113–H123": 0.96}, "bonded_neighbours_Å": {"O113": "H123 0.96, C110 1.44", "H123": "O113 0.96"}, "bader_charges_e": {"O113": -1.11, "H123": 0.55}, "homo_lumo_gap_eV": {"r²SCAN+rVV10": 6.24, "HSE06-D3(BJ)": 6.82}}, {"state": "the adsorbed complex", "is": "a minimum off the path, the lowest that was found with the gas whole, which may lie at another site", "energy_eV": -1.18, "lengths_Å": {"O113–H123": 1.05, "O113–La81": 2.82, "H123–O93": 1.45}, "bonded_neighbours_Å": {"La81": "O82 2.30, O72 2.41, O67 2.44, O86 2.46, O90 2.61, O102 2.74, O113 2.82", "O93": "H96 0.98, La74 2.51, La78 2.65", "O113": "H123 1.05, C110 1.43, La81 2.82", "H123": "O113 1.05"}, "bader_charges_e": {"La81": 2.13, "O93": -1.33, "O113": -1.23, "H123": 0.63, "sum over the atoms from the gas": -0.05}, "gap_eV": {"r²SCAN+rVV10": 3.72, "HSE06-D3(BJ)": 4.32}, "dipole_e_Å": 0.76, "other_bonds_since_the_reactants": "La81–O113 formed"}, {"state": "the path's start", "is": "a minimum", "energy_eV": -0.81, "lengths_Å": {"H123–O101": 1.56, "La78–O113": 3.31, "O113–H123": 1.02, "La78–O101": 2.6, "La80–O101": 2.53}}, {"state": "the path's end", "is": "a minimum", "energy_eV": -0.7, "lengths_Å": {"H123–O101": 1.08, "La78–O113": 3.0, "O113–H123": 1.4, "La78–O101": 2.82, "La80–O101": 2.63}, "bonded_neighbours_Å": {"La78": "9 O at 2.43 to 3.00, H108 2.65, H99 2.66", "La80": "8 O at 2.28 to 2.77", "O101": "H104 0.97, H123 1.08, La80 2.63, La78 2.82", "O113": "C110 1.41, La78 3.00", "H123": "O101 1.08"}, "bader_charges_e": {"La78": 2.16, "La80": 2.15, "O101": -1.29, "O113": -1.24, "H123": 0.64}, "gap_eV": {"r²SCAN+rVV10": 3.92, "HSE06-D3(BJ)": 4.59}, "dipole_e_Å": 0.5}, {"state": "the surface after the step", "is": "a minimum", "lengths_Å": {"La78–O113": 2.54}, "bonded_neighbours_Å": {"La78": "8 O at 2.43 to 2.73", "La80": "8 O at 2.31 to 2.89", "O113": "C110 1.40, La78 2.54, La80 2.59"}, "bader_charges_e": {"La78": 2.17, "La80": 2.17, "O113": -1.27}, "gap_eV": {"r²SCAN+rVV10": 3.61, "HSE06-D3(BJ)": 4.22}, "band_edges_from_the_vacuum_eV": {"r²SCAN+rVV10": {"highest_filled": -4.38, "lowest_empty": -0.77}, "HSE06-D3(BJ)": {"highest_filled": -5.0, "lowest_empty": -0.78}}, "dipole_e_Å": 0.83, "other_bonds_since_the_reactants": "La80–O113 formed"}, {"state": "the leaving gas", "is": "a molecule of H₂O", "lengths_Å": {"H123–O101": 0.96}, "stiff_vibrations_per_cm": [1642, 3811, 3913], "bonded_neighbours_Å": {"O101": "H104 0.96, H123 0.96", "H123": "O101 0.96"}, "bader_charges_e": {"O101": -1.14, "H123": 0.57}, "homo_lumo_gap_eV": {"r²SCAN+rVV10": 7.22, "HSE06-D3(BJ)": 7.97}}]}, "structures": {"about": "Positions in Å of the reacting groups and the atoms that hold them, with the vacuum along +z. The slab is periodic in its plane, so two bonded atoms may be printed a cell apart. The minima and saddles are r²SCAN+rVV10's.", "the path's start": "La78 -0.01 11.00 15.73; La80 -1.97 8.00 15.90; O101 -1.23 9.70 17.62; H104 -2.15 9.97 17.73; C109 0.09 11.34 21.38; C110 -0.71 11.94 20.23; C111 -0.65 13.46 20.26; C112 -2.16 11.46 20.29; O113 -0.11 11.53 19.00; H114 0.07 10.25 21.33; H115 -0.31 11.65 22.35; H116 1.13 11.67 21.32; H117 0.39 13.79 20.14; H118 -1.23 13.89 19.44; H119 -1.03 13.86 21.20; H120 -2.73 11.85 19.44; H121 -2.21 10.37 20.26; H122 -2.64 11.80 21.21; H123 -0.57 10.71 18.60", "the path's end": "La78 0.00 11.03 15.70; La80 -1.98 7.99 15.87; O101 -1.32 9.67 17.78; H104 -2.27 9.91 17.82; C109 0.93 11.78 20.81; C110 -0.25 12.18 19.91; C111 -0.27 13.71 19.76; C112 -1.57 11.71 20.53; O113 -0.08 11.60 18.64; H114 0.96 10.69 20.89; H115 0.85 12.20 21.81; H116 1.86 12.11 20.36; H117 0.65 14.05 19.28; H118 -1.11 14.01 19.13; H119 -0.37 14.21 20.72; H120 -2.40 11.97 19.88; H121 -1.56 10.62 20.64; H122 -1.74 12.15 21.51; H123 -0.80 10.44 18.32"}, "notes_on_the_results": {"doubts": ["The old group bridged, but at the path's end O113 has no bond to La80. The new group takes that place only once the old one has gone, as the reaction energy includes.", "In the adsorbed complex, from which the rise with no saddle counts, the gas is bonded to La81 and not to the reacting site. It binds there by 1.18 eV in r²SCAN+rVV10, so much of that value may be its release, and not the reaction's own barrier."]}, "run_times": ["search for the step's paths with the learned potential PET-MAD and D3(BJ) (123 atoms): 7,539 s on 16 vCPUs (AMD EPYC).", "first guesses at the step's saddles with the learned potential PET-MAD and D3(BJ) (123 atoms): 546 s on 16 vCPUs (AMD EPYC).", "searches for saddles and their ends with a learned potential, and not DFT, 3 runs (123 atoms): 26 to 520 s each on one shared H100.", "turning groups about their bonds, with no energies: 4 s on 4 vCPUs (AMD EPYC).", "relaxations with a learned potential, and not DFT, 2 runs (120 to 123 atoms): 32 to 42 s each on one shared H100.", "checks of the proposed structures with the learned potential PET-MAD and D3(BJ), 2 runs (123 atoms): 89 to 516 s each on 8 vCPUs (Intel Xeon).", "r²SCAN+rVV10 relaxation in our DFT code, with the learned potential PET-MAD choosing the steps, 11 runs (108 to 123 atoms): 58 to 267 s each on 16 vCPUs (AMD EPYC, Intel Xeon).", "r²SCAN+rVV10 single point in our DFT code, with a search for lower electronic states, 13 runs (108 to 123 atoms): 65 to 285 s each on 16 vCPUs (AMD EPYC, AMD EPYC 9755, Intel Xeon).", "r²SCAN+rVV10 relaxation of a molecule in our DFT code, with the learned potential PET-MAD choosing the steps, 2 runs (3 to 15 atoms): 20 to 56 s each on 8 vCPUs (AMD EPYC).", "r²SCAN+rVV10 single point of a molecule in our DFT code, with a search for lower electronic states, 2 runs (3 to 15 atoms): 26 to 56 s each on 8 vCPUs (AMD EPYC, AMD EPYC 9755).", "r²SCAN+rVV10 search for saddles and their ends in our DFT code, with the learned potential PET-MAD choosing the steps (123 atoms): 2,514 s on 16 vCPUs (AMD EPYC).", "search for the lowest product with the learned potential PET-MAD and D3(BJ) (123 atoms): 684 s on 16 vCPUs (AMD EPYC).", "rev-vdW-DF2 single point of a molecule in our DFT code, with a search for lower electronic states, 2 runs (3 to 15 atoms): 13 to 36 s each on 8 vCPUs (AMD EPYC).", "RPBE single point of a molecule in our DFT code, with a search for lower electronic states, 2 runs (3 to 15 atoms): 7 to 15 s each on 8 vCPUs (AMD EPYC).", "HSE06-D3(BJ) single point of a molecule in our DFT code, with a search for lower electronic states, 2 runs (3 to 15 atoms): 13 to 36 s each on 8 vCPUs (AMD EPYC).", "ωB97M-V single point of a molecule in our DFT code, with a search for lower electronic states, 2 runs (3 to 15 atoms): 38 to 98 s each on 8 vCPUs (AMD EPYC).", "rev-vdW-DF2 single point in our DFT code, with a search for lower electronic states (108 atoms): 65 s on 16 vCPUs (AMD EPYC).", "RPBE single point in our DFT code, with a search for lower electronic states (108 atoms): 53 s on 16 vCPUs (AMD EPYC).", "HSE06-D3(BJ) single point in our DFT code, with a search for lower electronic states (108 atoms): 20 s on one H200.", "ωB97M-V single point in our DFT code, with a search for lower electronic states (108 atoms): 35 s on one H200.", "rev-vdW-DF2 single points on 3 structures in our DFT code, with a search for lower electronic states (123 atoms): 236 s on 16 vCPUs (Intel Xeon).", "RPBE single points on 3 structures in our DFT code, with a search for lower electronic states (123 atoms): 152 s on 16 vCPUs (AMD EPYC).", "HSE06-D3(BJ) single points on 3 structures in our DFT code, with a search for lower electronic states (123 atoms): 47 s on one H100.", "ωB97M-V single points on 3 structures in our DFT code, with a search for lower electronic states (123 atoms): 109 s on one H100.", "r²SCAN+rVV10 force constants by finite differences in our DFT code, 4 runs (108 to 123 atoms): 520 to 1,939 s each on 16 vCPUs (AMD EPYC, AMD EPYC 9755, Intel Xeon).", "r²SCAN+rVV10 force constants by finite differences in our DFT code, 2 runs (3 to 15 atoms): 52 to 467 s each on 8 vCPUs (AMD EPYC 9755)."]}